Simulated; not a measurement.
{"formula": "CaNb2O6", "space_group": "Pbcn", "property": "the electronic and static permittivities, Born charges and optical vibrations at Γ", "method": {"name": "the dielectric response, starting from the crystal as relaxed in r²SCANh", "program": "our DFT code", "run_in": "r²SCANh", "by_quantity": ["birefringence: r²SCANh, of the electrons alone, at long wavelengths; in size", "refractive index: r²SCANh, of the electrons alone, at long wavelengths"], "in_general": "Perturbation theory gives the electronic permittivity and, except in most magnets, the Born charges. Where it can't take the ground state's functional, another stands in. Harmonic vibrations give the ions' part. Against measurements, r²SCAN's electronic permittivity was typically 5% off (HSE06's 2%), at worst 31% high or 66% low, and the top frequency 3%. Across 120 crystals, r²SCAN's static permittivity was typically 4% off below 20, and 21% above. Our DFT code gives the electrons' response and force constants. A repeat uses VASP. Our own scripts take slopes where runs give only forces or Berry phases, impose symmetry and sum rules, find the modes, and apply Gonze and Lee's formulas.", "caveats": ["Our DFT code calculated the response to a field and the vibrations at Γ by perturbation theory in r²SCANh, for the relaxed crystal. The force constants come from a coarser k-mesh than usual, and are corrected by the change that r²SCAN shows between the two. The field's k-mesh was a little too coarse. So the response is corrected by two thirds of the change that r²SCAN shows from that mesh to a converged one, since HSE06's electronic permittivity changed by about that share in our tests."]}, "values": {"electronic_permittivity": 4.18, "static_permittivity": 18.4, "refractive_index": 2.044, "birefringence": 0.107, "lowest_optical_vibration_at_Γ_in_cm⁻¹": 60, "highest_vibration_at_Γ_without_the_longitudinal_shift_in_cm⁻¹": 925, "highest_vibration_at_Γ_with_the_longitudinal_shift_in_cm⁻¹": 925}, "structure": {"cell": {"a": 14.97, "b": 5.77, "c": 5.204}, "sites": [["Ca", "4c", 0, 0.222, 0.25], ["Nb", "8d", 0.1651, 0.3141, 0.7009], ["O", "8d", 0.0885, 0.0993, 0.5959], ["O", "8d", 0.0999, 0.4304, 0.9916], ["O", "8d", 0.2429, 0.3601, 0.3764]], "relaxed_in": "r²SCANh", "starting_structure": "a measured one from the Crystallography Open Database"}, "notes_on_the_results": {"notes": ["Our DFT code calculated the response to a field and the vibrations at Γ by perturbation theory in r²SCANh, for the relaxed crystal. The force constants come from a coarser k-mesh than usual, and are corrected by the change that r²SCAN shows between the two. The field's k-mesh was a little too coarse. So the response is corrected by two thirds of the change that r²SCAN shows from that mesh to a converged one, since HSE06's electronic permittivity changed by about that share in our tests. Uncorrected, its mean is 4.17.", "Electronic permittivity ε∞, with the ions held: 4.02 along a, 4.05 along b and 4.46 along c, with a mean of 4.18. Well below the gap and above the vibrations, the mean gives a refractive index of 2.044, and the birefringence is 0.107.", "Born charges in e, as means over directions: Ca +2.87 (principal values +2.46, +2.49 and +3.67), Nb +5.69 (principal values +4.64, +5.79 and +6.64), O1 −2.10 (principal values −3.74, −1.46 and −1.10), O2 −2.52 (principal values −4.13, −2.13 and −1.31), O3 −2.50 (principal values −4.46, −2.19 and −0.86).", "Static permittivity, with the ions free and the cell held: 17.0 along a, 15.8 along b and 22.3 along c, with a mean of 18.4. Of the 14.2 that the ions add to the mean, 2.02 comes from the vibration at 249 cm⁻¹ (kinetic energy 49% O and 45% Nb), 1.97 from that at 256 cm⁻¹ (60% O and 34% Ca) and 1.44 from that at 132 cm⁻¹ (56% O and 40% Ca). The lowest vibration that adds 0.1 or more is at 111 cm⁻¹ (45% O, 36% Nb and 19% Ca), and adds 0.45. The polar vibrations' mean frequency, weighted by what each adds and taken over inverse squares, is 220 cm⁻¹.", "Optical vibrations at Γ, without the longitudinal shift, run from 60 to 925 cm⁻¹, and number 105. The lowest one's kinetic energy is 65% Nb and 33% O, and the highest one's 85% O and 15% Nb. With the field that a long polar wave brings, the polar vibrations reach 924 cm⁻¹ at most, so the highest frequency is still the 925 of one that isn't polar."]}, "run_times": {"this_calculation": ["Our DFT code, r²SCANh DFPT Γ-point phonons with their ground state (36 atoms, 12 k-points): 64 min on 32 vCPUs (Intel Xeon).", "Our DFT code, r²SCAN DFPT Γ-point phonons with their ground state, 2 runs (36 atoms): 11 min (12 k-points) and 13 min (24 k-points) on 16 vCPUs (Intel Xeon).", "Our DFT code, r²SCANh single point (36 atoms, 9 k-points): 46 s on 16 vCPUs (AMD EPYC).", "Our DFT code, r²SCANh DFPT permittivity and Born charges with their ground state (36 atoms, 9 k-points): 8.0 min on 16 vCPUs (AMD EPYC).", "Our DFT code, r²SCAN DFPT permittivity and Born charges with their ground state, 2 runs (36 atoms): 84 s (9 k-points) and 2.9 min (24 k-points, 96-point k-mesh for the field's response in a reduced basis) on 16 vCPUs (AMD EPYC).", "Together these used 44 vCPU-hours."]}}